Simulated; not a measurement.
{"formula": "Na2HgO2", "space_group": "I4/mmm", "property": "point defect", "of": {"defect": "interstitial O"}, "method": {"name": "r²SCAN supercell at one k-point, searched from several starting structures in PBEsol, corrected for its size, and set against HSE06's band edges", "program": "VASP 6.6.1, with our DFT code for the band edges and the permittivity, and pydefect 0.10.1 for the correction"}, "notes": ["Charges from +2 to −2 were calculated, in a supercell of 60 atoms whose images lie 9.8 Å apart. There, at one mean-value k-point, away from Γ, VASP relaxed 19 defect structures with PBEsol, and then, with r²SCAN, the best at each charge that the defect held. A relaxation stops, often at its first step in the second functional, once it is predicted to gain under 4 meV more in the first or 8 meV in the second, and that gain is counted. One that runs out of steps may have up to 50 meV left. The size correction (after Kumagai and Oba) uses a static permittivity of 5.8 to 7.3 by axis.", "O₂ is taken as no richer than at 1000 K and 1 bar, and all else is at 0 K.", "The remaining notes are on the crystal's structure and ground state.", "The gap in r²SCAN is typically 20 to 30% too narrow, by our tests."], "caution": "Some of these results are doubtful; see the notes after them.", "structure": {"cell": {"a": 3.388, "c": 13.296}, "sites": [["Na", "4e", 0, 0, 0.3229], ["Hg", "2a", 0, 0, 0], ["O", "4e", 0, 0, 0.1487]], "relaxed_in": "r²SCAN", "starting_structure": "a measured one from the Crystallography Open Database"}, "values": {"host_band_gap_eV": 2.96, "stable_charges": [0, -1, -2], "transition_levels": [{"charges": "0/-1", "above_valence_band_eV": 1.39, "below_conduction_band_eV": 1.57}, {"charges": "-1/-2", "above_valence_band_eV": 2.3, "below_conduction_band_eV": 0.65}], "formation_energy_with_fermi_level_at_valence_band_top_eV": {"+1": 2.45, "0": 2.25, "-1": 3.63, "-2": 5.93}, "formation_energy_with_fermi_level_in_mid_gap_eV": 2.15, "growth_for_these_energies": {"favours_the_defect": "most", "chemical_potentials_from_elements_at_0_K_eV": {"O": -1.1}, "in_equilibrium_with": ["O₂ gas at 1000 K and 1 bar"]}, "opposite_growth": {"chemical_potentials_from_elements_at_0_K_eV": {"O": -1.97}, "in_equilibrium_with": ["elemental Hg", "solid Na₂O from the Materials Project"], "adds_to_formation_energy_eV": 0.87}, "unpaired_electrons": {"0": 0, "-1": 1, "-2": 0}}, "ground_state": {"method": "r²SCAN", "program": "our DFT code", "energy_above_hull_meV_per_atom": 0, "magnetic_order": "none"}, "notes_on_the_results": {"notes": ["Aligned by the mean electrostatic potential, HSE06's valence-band top lies 0.75 eV below r²SCAN's, and its conduction-band bottom 0.11 eV above r²SCAN's, whose gap is 2.09 eV with the supercell's settings. These values leave out spin–orbit coupling, which narrows the ground state's gap by 0.09 eV. Unless it is said below, a deep level stays put while those edges move, so its depth changes by that edge's shift.", "No positive state was found to be stable in the gap (though the crossing (+1/0) lies only 0.20 eV inside the valence band).", "At a charge of −2, it has 2 Na at 2.21 Å and 4 Hg at 2.41 Å. At a charge of −1, with one unpaired electron and 66% of the atoms' spin on one O, it has 2 Na at 2.26 Å and 4 Hg at 2.45 to 2.48 Å. At a charge of 0, it has 1 O at 1.48 Å.", "From its element at 0 K, whatever else that would form, it costs 1.10 eV less.", "At a charge of 0 the defect can capture an electron from the conduction-band bottom, which frees 1.57 eV. Its luminescence isn't settled, since with the atoms held the charge of −1 didn't stay on the defect, so these numbers are only for information. The atoms then rearrange, by 15.6 amu^½ Å in mass-weighted distance, and give 1.80 eV to phonons, which is more than that, so it gives off no light. Of that relaxation, 0.09 eV is the correction for the cell's size, mostly for the ions' polarisation beyond it. The motion and its forces are only those within the cell. An atom moves by 1.5 Å or more, so that distance is too long if a like site lies nearer. By the forces that set off that motion, the phonons' mean energy is 8 meV, and so the Huang–Rhys factor is 220. The two states' parabolas cross 0.01 eV up, which is the classical barrier to capture without light. Any error in HSE06's gap passes into these energies.", "At a charge of +1, where it isn't stable, the last carriers may be the band's own, which only so small a cell holds near the defect. Each charge's spin was chosen at a k-point that splits degenerate levels, and in PBEsol unless another came close there, so a higher one may be the true one. Only its likeliest places were calculated, so a lower one may have been missed. Only the nearest neighbours are listed, so longer bonds may be left out. HSE06 often makes so wide a gap too narrow, by a few tenths of an eV or, in the widest, by over 2 eV, so levels may lie further from one edge or both than is given, and one just inside the true gap may be missed. The edges' error also passes into the formation energies of charged states, and of those with a shallow or localised carrier.", "The remaining notes are on the crystal's structure and ground state.", "Learned potentials relaxed some other structures of this formula and put them higher, and DFT didn't calculate them, so one may still be lower."], "on_the_method": {"known_error": "This sort of defect wasn't checked systematically, but donors' levels deeper than 0.1 eV were 0.4 eV from measured ones on average, and anion vacancies' 0.6 eV; formation energies were 0.5 eV off for Schottky and Frenkel pairs, nearly all in halides, and a like calculation of neutral oxygen vacancies was 0.8 eV off."}}, "run_times": {"this_property": ["Our DFT code, r²SCAN single point (5 atoms, 147 k-points): 3 s on 4 vCPUs (AMD EPYC).", "Our DFT code, HSE06 single point with band energies, 2 runs (5 atoms, 147 k-points): 14 s (bands at 1 k-point) and 19 s (bands at 2 k-points) on 16 vCPUs (AMD EPYC).", "Our DFT code, r²SCAN single point with band energies (5 atoms, 243 k-points, bands at 4 k-points): 5 s on 4 vCPUs (AMD EPYC).", "Our DFT code, r²SCAN DFPT Γ-point phonons, permittivity and Born charges with their ground state (5 atoms, 243 k-points, further k-points of its own for the field's response): 24 s on 4 vCPUs (AMD EPYC).", "pydefect, finite-size charge corrections, 17 runs: 2 to 3 s each on 4 vCPUs (AMD EPYC), summing to 45 s.", "Its runs, timed or not, include those on the perfect crystal, and any on an element, but not those behind its hull of competing phases."]}}